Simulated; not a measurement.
{"formula": "Cs4LiNp3O12", "space_group": "I4/mmm", "property": "Bader charges", "method": {"name": "r²SCAN+U (U = 1 eV on Np), with Bader's analysis of the density", "program": "our DFT code", "known_error": "In our tests on over 100 crystals, our DFT code's and VASP's mean charges of an element differed by 0.01 e in the median, and by about 0.3 e at most, in perchlorates, where our DFT code's match a calculation with all the electrons."}, "notes": ["Sites are numbered by element in the order of the structure's list, and are given only where an element's atoms differ by 0.05 e or more.", "A Bader charge is not an oxidation state: in a salt it's usually smaller, and in an alloy it also counts how the atoms share the space.", "Our own script averages the atoms' charges, and gives any maximum of the density on a bond between two like atoms of a non-metal or metalloid to those atoms.", "The values leave out spin–orbit coupling.", "The remaining notes are on the crystal's structure and ground state.", "The ground state's moments on neptunium are the spins alone, without the orbital moments that spin–orbit coupling brings. The real moments on neptunium, and their order, may be quite different, or they may vanish.", "With spin–orbit coupling a gap in r²SCAN+U is usually too narrow, so it needn't be nearer the real one than the gap without.", "r²SCAN+U can choose the wrong magnetic order, or give one to a crystal that really has none.", "With a U, an order of the f orbitals can distort a crystal far more than it really does."], "values": {"mean_charges_e": {"Cs": 0.85, "Li": 0.95, "Np": 2.85, "O": -1.08}, "charges_of_unlike_sites_e": {"Np1": 2.92, "Np2": 2.81, "O1": -1.15, "O2": -0.99, "O3": -1.03, "O4": -1.13}, "mean_basin_volumes_Å3": {"Cs": 29.1, "Li": 4.8, "Np": 13.9, "O": 15.0}}, "structure": {"cell": {"a": 8.831, "c": 8.781}, "sites": [["Cs", "8f", 0.25, 0.25, 0.25], ["Li", "2a", 0, 0, 0], ["Np", "2b", 0, 0, 0.5], ["Np", "4c", 0, 0.5, 0], ["O", "4d", 0, 0.5, 0.25], ["O", "4e", 0, 0, 0.287], ["O", "8i", 0.2895, 0, 0], ["O", "8j", 0.2591, 0.5, 0]], "relaxed_in": "r²SCAN+U (U = 1 eV on Np)", "starting_structure": "a calculated one from the Alexandria database"}, "ground_state": {"method": "r²SCAN+U", "program": "our DFT code", "energy_above_hull_meV_per_atom": 53, "magnetic_order": "antiferromagnetic"}, "notes_on_the_results": {"notes": ["The remaining notes are on the crystal's structure and ground state.", "The crystal's relaxation began in space group Im-3m with 20 atoms in the primitive cell, and didn't keep that symmetry."]}, "run_times": {"this_property": ["Our DFT code, r²SCAN+U single point with Bader charges (20 atoms, 5×5×5 k-mesh, spin-polarised): 39 s on 16 vCPUs (Intel Xeon)."]}}